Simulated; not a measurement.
{"film": "amorphous In–Ga–Zn oxide (In:Ga:Zn = 5:1:6)", "defect": "one added H", "method": "Plane-wave PAW DFT in VASP 6.6.1, with the potentials In_d, Ga_d_GW, Zn, O and H, at 450 eV, in a periodic amorphous cell of about 72 metal atoms, made self-consistent at the one k-point (¼, ¼, ¼). Each run begins with a rough one in PBEsol, which in a charged cell gives a BRMIX warning, as it starts from neutral atoms. Every run is a single point at a structure that r²SCAN relaxed in our DFT code, in a cell that a learned potential had quenched. A defect's structure is a minimum from a search about one site. It needn't be the lowest there, nor its charge the stable one. The cell has one defect for about 100 O, and a uniform background cancels any charge. Its O are matched to the perfect film's by the least movement, which also names any vacant site, and a distance from the defect is from the nearest of that site and its H. r²SCAN and LAK are meta-GGAs, and HSE06 is a screened hybrid. A shift is a core electron's binding energy, as XPS sees it, less its element's mean in the perfect cell. An initial-state shift has no hole, and is that of the depth of r²SCAN's 1s level, for the metals too. A shift with the hole comes from the cost in total energy of taking an electron from one atom's O 1s, In 3d, Ga 2p or Zn 2p shell and out of the cell, while the valence electrons relax, without spin, and the atoms and the other core electrons are held. That cost less the 1s level's depth is set against its mean over eight O, or two atoms of that metal, drawn at random from the perfect cell, and the difference is added to the initial-state shift. A defect's cell is aligned with the perfect one on the levels of the half of the atoms that lie furthest from the defect. The atoms described are any hydroxyl's O, the nearest metal to any H on metal and, where electrons are trapped, the nearby metal or pair of metals whose spheres gain most s electrons in r²SCAN. Beside an H, those must also match the metals that hold the electrons in our DFT code. If that leaves no O or no metal, the most changed one is added, which is that within 4 Å whose 1s level the defect moves most, up or down. In, Ga and Zn count as bonded to O within 2.65, 2.35 and 2.5 Å, and to H within 2.45, 2.2 and 2.25, and H to O within 1.3.", "film's_making": "The film is modelled by 7 cubic, periodic and stoichiometric cells of 162 atoms, with no surface and no hydrogen of their own. A learned potential cooled each from a melt, at 10 K/ps from 1,900 to 700 K, at no pressure. 1 more of this film's cells was dropped for beginning to crystallise. r²SCAN relaxed the cells to zero pressure, though a cube keeps a shear stress of about 1 GPa, and aged them: it put a vacancy (neutral, and +2) or a proton at each O, or a hydride beside each metal atom, relaxed, undid that and relaxed again, and kept any form that was over 0.04 eV lower with no O–O or metal–metal bond. A wider search can still find lower ones. A sputtered or ALD film isn't made so, and its structure may differ.", "known_errors": "An initial-state shift can have the wrong sign beside a defect: in our first 450 or so defects, r²SCAN's hole added 0.4 to 1.0 eV at a hydroxyl, and took 0.3 to 1.0 eV from a metal with trapped electrons, 0.2 ± 0.1 from a hydride's metal and 0.1 ± 0.2 from an O beside a vacancy. Beside a charged defect that was alone, with no free carriers, the shifts would be roughly 0.2 eV higher for each positive charge and lower for each negative one, which can be 100% of them, and that isn't added. The few drawn atoms leave the zero of the shifts with a hole unsure by about 0.04 eV, or 8% of a shift of 0.5 eV. In five defects' cells, a cutoff of 600 eV or four k-points moved r²SCAN's shifts by at most 0.01 eV, or 2% of their mean size. Between gases, such shifts were within about 5% of those of PySCF with all electrons, though each metal had only two or three gases. No larger cell was tried, and no second code has repeated a film.", "lab_check": "Against hydroxyls' measured O 1s shifts in eight crystalline hydroxides and oxyhydroxides, r²SCAN's were 14% (0.16 eV) off on average, mostly too small, which passes our bar of 25%. LAK's and HSE06's were 12% off. In amorphous InGaZnO₄, ZnGa₂O₄ and ZnAl₂O₄, seven separations of O 1s from a metal's line, less the same in that metal's own oxide, were 92% (0.23 eV) off in r²SCAN, which misses that bar, though the sources themselves scatter by 0.1 to 0.3 eV. The shifts of metal–metal bonds in GaSe and InSe had the right sign and were 33% too small, but are too few for a test. No shift at a vacancy or a hydride was checked.", "series": "XPS shifts: added H atoms in amorphous In–Ga–Zn oxide (In:Ga:Zn = 5:1:6)", "cell": {"name": "cell 2, site 145", "atoms_with_no_defect": "In30 Ga6 Zn36 O90", "side_Å": 12.76, "film's_density_g/cm³": 6.14}, "charge": "−1", "hydrogen_is": "a hydroxyl", "atoms_within_4_Å_of_the_defect_or_described_below,_by_their_numbers_in_this_cell,_xyz_in_Å": "H 162: 0.00 0.00 0.00; O 72: 0.26 -0.03 0.94; O 103: -0.54 0.66 -2.00; O 145: -2.18 -0.91 -0.08; Zn 39: 1.56 -1.54 0.98; O 150: 1.82 -1.47 -1.07; In 3: -1.81 -0.33 1.84; O 102: -1.94 1.71 0.84; In 17: 0.00 2.23 1.65; In 23: -2.48 0.95 -1.07; In 8: 0.11 -2.01 -2.32; Zn 46: 0.34 2.45 -1.83; O 74: 0.77 3.20 -0.04; Zn 38: 2.82 0.06 -1.84; O 139: 2.19 1.91 -2.08; Zn 66: 2.70 2.58 -0.33; O 85: 0.69 -3.33 1.62; O 79: 0.90 -0.66 3.63; O 119: -1.73 -2.40 2.65; Ga 33: -0.82 0.55 -3.85; O 93: 3.86 0.96 -0.20; In 22: 1.84 1.82 3.70", "about_this_form": ["Its H is bonded as at charge +1, and metals nearby trap the two further electrons. Except in Ga-rich films with no In, such forms nearly always lie over their site's form at +1 in HSE06, even with the Fermi level at the conduction edge.", "The film doesn't go back once this defect is undone, so its changes include a lasting rearrangement."], "atoms": [{"line": "O 1s of atom 72", "is": "a hydroxyl's O", "neighbours_(and_how_many_O_each_metal_has)": "Zn at 1.99 Å (4 O), In at 2.28 Å (6 O), In at 2.38 Å (4 O); H at 0.975 Å", "from_the_defect_Å": 0.97, "in_the_perfect_film": "Zn at 1.95 Å (4 O), In at 2.13 Å (5 O), In at 2.14 Å (6 O)", "moved_from_there_Å": 0.84, "initial-state_shift_in_r²SCAN_eV": 0.85, "of_which_the_change_from_the_perfect_film_eV": 0.98, "shift_with_the_hole_eV": {"r²SCAN": 1.51, "LAK": 1.65, "HSE06": 1.51}}, {"line": "In 3d of atom 17", "is": "a metal with a share of the trapped electrons", "neighbours": "O at 2.09, 2.17, 2.19 and 2.38 Å; nearest metal In at 2.78 Å", "from_the_defect_Å": 2.77, "in_the_perfect_film": "O at 2.08, 2.13, 2.15, 2.16 and 2.18 Å; nearest metal Zn at 3.05 Å", "moved_from_there_Å": 0.17, "s_electrons_gained_in_r²SCAN": 0.11, "initial-state_shift_in_r²SCAN_eV": 0.37, "of_which_the_change_from_the_perfect_film_eV": 0.32, "shift_with_the_hole_eV": {"r²SCAN": -0.11, "LAK": -0.14, "HSE06": -0.14}}, {"line": "In 3d of atom 22", "is": "a metal with a share of the trapped electrons", "neighbours": "O at 2.11, 2.13, 2.16 and 2.65 Å; nearest metal In at 2.78 Å", "from_the_defect_Å": 4.52, "in_the_perfect_film": "O at 2.03, 2.03, 2.04 and 2.10 Å; nearest metal Zn at 2.97 Å", "moved_from_there_Å": 0.47, "s_electrons_gained_in_r²SCAN": 0.07, "initial-state_shift_in_r²SCAN_eV": 0.31, "of_which_the_change_from_the_perfect_film_eV": 0.23, "shift_with_the_hole_eV": {"r²SCAN": -0.2, "LAK": -0.25, "HSE06": -0.22}}], "other_atoms_within_4_Å": {"columns": "the atom (and its neighbours), its distance from the defect in Å, its initial-state shift in r²SCAN, and the change in that from the perfect film, in eV", "rows": ["O 103 (InGaZn, was In2GaZn) 2.18 0.20 -0.44", "O 145 (In3) 2.36 -0.86 -0.51", "Zn 39 (4 O) 2.40 0.20 0.03", "O 150 (InZn3) 2.58 0.54 0.05", "In 3 (6 O) 2.61 -0.09 -0.04", "O 102 (In4) 2.72 -0.12 -0.12", "In 23 (5 O) 2.86 -0.33 -0.24", "In 8 (5 O) 3.07 0.39 0.20", "Zn 46 (4 O) 3.08 -0.06 -0.06", "O 74 (InZn3) 3.29 0.38 0.41", "Zn 38 (4 O) 3.37 0.39 0.17", "O 139 (Zn4) 3.57 -0.22 0.12", "Zn 66 (4 O, was 5 O) 3.75 0.57 0.27", "O 85 (In3Zn) 3.76 0.55 -0.20", "O 79 (In3Zn, was In2Zn2) 3.80 -0.54 -0.81", "O 119 (In4) 3.97 0.47 -0.18", "Ga 33 (4 O) 3.98 -0.04 -0.04", "O 93 (InZn3) 3.99 0.46 0.20"]}, "initial-state_shifts_in_r²SCAN_of_the_cell's_89_O_other_than_a_hydroxyl's": {"mean_change_from_the_perfect_film_of_the_10_within_4_Å_eV": -0.15, "greatest_eV": {"here": 0.63, "at_the_same_sites_in_the_perfect_film": 0.75}, "number_over_+0.8_eV": {"here": 0, "at_the_same_sites_in_the_perfect_film": 0}}, "rough_addition_to_the_shifts_beside_the_defect_if_it_were_alone,_with_no_background_or_free_carriers,_as_a_point_charge_in_the_film's_calculated_static_permittivity_eV": -0.2, "mean_seconds_for_one_hole_on_16_vCPUs,_with_the_last_two_starting_from_r²SCAN's_orbitals": {"the start in PBEsol": 170, "r²SCAN": 263, "LAK": 319, "HSE06": 1993}, "run_times": ["r²SCAN ground state, with core levels and field gradients, in VASP, 2 runs (162 to 163 atoms): 453 to 599 s each on 16 vCPUs (AMD EPYC).", "single points with a core hole in r²SCAN, then LAK, then HSE06, in VASP, 3 runs (163 atoms): 2,128 to 3,183 s each on 16 vCPUs (AMD EPYC, Intel Xeon).", "LAK ground state, with core levels and field gradients, in VASP (163 atoms): 601 s on 16 vCPUs (AMD EPYC).", "HSE06 ground state, with core levels and field gradients, in VASP (163 atoms): 2,801 s on 16 vCPUs (AMD EPYC)."]}